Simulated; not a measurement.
{"formula": "Sc2GeSe", "space_group": "Pmmn", "property": "electric field gradients and quadrupole couplings", "method": {"name": "r²SCAN", "program": "dft", "known_error": "In our tests on 74 crystals, 83 quadrupole couplings of various elements lay typically 10% from the measured ones, and within 25% four times in five, though small ones can be far off."}, "notes": ["The gradients are for atoms at rest. Vzz is the tensor's principal value of largest size. A coupling is the size of eQVzz/h, for the isotope's tabulated quadrupole moment Q (Stone, IAEA, INDC(NDS)-0833, 2021). A site's number counts its element's sites in the structure's order."], "caution": "Some of these results are doubtful; see the notes after them.", "structure": {"origin_choice": 2, "cell": {"a": 3.866, "b": 5.493, "c": 7.861}, "sites": [["Sc", "2a", 0.25, 0.25, 0.1189], ["Sc", "2a", 0.25, 0.25, 0.6398], ["Ge", "2b", 0.25, 0.75, 0.1255], ["Se", "2b", 0.25, 0.75, 0.619]], "relaxed_in": "r²SCAN", "starting_structure": "a calculated one from the Alexandria database"}, "values": {"sites": {"Sc1": {"Vzz_1e21_V_per_m2": -1.81, "asymmetry": 0.08, "Vzz_axis": "along b (towards a neighbouring Ge)", "isotope": "45Sc", "quadrupole_coupling_size_MHz": 9.62, "highest_NQR_line_MHz": 2.06}, "Sc2": {"Vzz_1e21_V_per_m2": 1.96, "asymmetry": 0.14, "Vzz_axis": "along b (towards a neighbouring Se)", "isotope": "45Sc", "quadrupole_coupling_size_MHz": 10.4, "highest_NQR_line_MHz": 2.23}, "Ge": {"Vzz_1e21_V_per_m2": -1.87, "asymmetry": 0.69, "isotope": "73Ge", "quadrupole_coupling_size_MHz": 8.88, "highest_NQR_line_MHz": 1.42}, "Se": {"Vzz_1e21_V_per_m2": -0.93, "asymmetry": 0.25}}}, "ground_state": {"method": "r²SCAN", "program": "dft", "energy_above_hull_meV_per_atom": 8, "magnetic_order": "none"}, "notes_on_the_results": {"notes": ["At Ge and Se, a coarser mesh of k-points may change the gradient by up to a quarter, or by 0.04 × 10²¹ V/m² where it is small.", "The remaining notes are on the crystal's structure and ground state.", "Another structure of this formula, one from Alexandria in space group R-3m, lies 7 meV per atom below the crystal."]}, "run_times": {"this_property": ["r²SCAN single point with electric field gradients, 2 runs (8 atoms): 13 s (1,056 k-points) and 23 s (2,464 k-points) on 16 vCPUs (AMD EPYC)."]}}